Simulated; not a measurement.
{"fragment": "SiH4", "formula": "SiH4", "covered_by": "Si*, 18 in the cell, or 11.8 a nm²", "face": "TaSi₂(10-12)", "about": "Part of a network of reactions for the thermal atomic layer deposition of TaSi2 on itself. The slab was cut from the crystal at rev-vdW-DF2's lattice (a = 4.800, c = 6.586 Å), and is 7.6 Å thick, with its lowest 52% of atoms held and Si outermost. In rev-vdW-DF2 it had the lowest surface energy of 24 endings of 6 low-index faces that aren't polar, each in its smallest cell, at chemical potentials midway between those of the film's equilibria with its two neighbouring solids. In rev-vdW-DF2's tests of this slab with Cl, CO and an adatom, a finer k-mesh than the energies' moved an energy of adsorption by up to 0.009 eV (0.6%), a wider cell (where the site was the same) by 0.01 eV (0.7%), and more held layers by 0.06 eV (3.8%), where the percentages are of those energies' mean size.", "method": "Plane-wave PAW DFT in our DFT code. rev-vdW-DF2 made the structures and vibrations, from starts that learned potentials proposed, and r²SCAN+rVV10, optB88-vdW and RPBE are single points on those structures. optB88-vdW is close kin to rev-vdW-DF2, so their agreement shows little. RPBE has no dispersion, so it binds large fragments too weakly, to the slab and to each other. A star marks what is adsorbed. Energies are electronic, with no zero-point energy unless they say so. PET-MAD ran with D3 dispersion. The slab is Ta27Si60, with its lowest 45 atoms held, in a cell of 1.53 nm² by 27.5 Å, with a dipole correction. Its k-mesh is 2×2 shifted for structures and 3×3 shifted for energies, which are extrapolated from a Gaussian smearing of 0.2 eV. Each energy had a search for lower electronic states. rev-vdW-DF2's also tested for a magnet, and the other methods have spin only where it found one. In a bond or a structure the slab's atoms are marked (s) and the layer's (l), and z is from the slab's highest atom under the layer alone. Atoms count as bonded within 1.22 times the sum of their covalent radii plus 0.1 Å, and hollows of different stacking aren't told apart. Wavenumbers are with the slab held still, so by the reduced mass the stretch of a bond to one of its atoms is too low, by up to about half where that atom is much the lighter. The layer is held still too, so the stretch of a heavy atom's bond to one of its light atoms can be several times too low. The layer serves as the surface. Its atoms stay near their places in the lowest arrangement found in which all touch the slab, and none of the slab's moves by over about 1.8 Å. Each energy is taken against that layer alone. Whatever the equation names is added to the whole layer. Whether such a layer would form, or last at a process's temperature, isn't tested here.", "the_layer_alone_in_rev-vdW-DF2": {"copies_by_their_bonds": {"Si to 1 Si and 1 Ta": 5, "Si to 3 Si and 1 Ta": 4, "Si to 2 Si and 2 Ta": 4, "Si to 1 Si": 2, "Si to 4 Si and 2 Ta": 1, "Si to 1 Si and 2 Ta": 1, "no bond to the slab": 1}, "contacts_of_bonding_length_between_copies": {"Si–Si": 20}, "it_rebuilds_the_face": "It moves atoms of the slab by up to about 1.6 Å."}, "known_errors": ["Against 9 binding energies of H, O and small molecules on Ru, Rh and Ir, derived from measurements, the mean absolute error was 0.33 eV (29% of the mean size) in rev-vdW-DF2, 0.49 (43%) in r²SCAN+rVV10, 0.33 (29%) in optB88-vdW and 0.29 (25%) in RPBE. In rev-vdW-DF2, all of them were too strong. RPBE's error is mostly that of NH₃ and two alkanes, which it binds too weakly or not at all. In rev-vdW-DF2, 7 differences between them of over 0.2 eV (0.61 on average) were 25% off, and 100% had the right sign. So rev-vdW-DF2 missed our pass mark (0.2 eV and 25%, with differences under 50% off and 85% right in sign). Trends between faces are barely tested. No measured case had a halogen, a precursor or a large ligand, or was on Mo or a compound.", "That check is of clean faces. Among spectators only two values were checked, water's binding among O on Ru and CO's barrier to burning among O on Rh (with 0.44 of a layer, against the measured 0.5), and the mean absolute error was 0.18 eV (20% of the mean size) in rev-vdW-DF2, 0.33 (37%) in r²SCAN+rVV10, 0.18 (21%) in optB88-vdW and 0.27 (30%) in RPBE. These are too few for a pass.", "A lower arrangement may exist. A fragment that is no step's reactant has seldom had such a start.", "Of 161 random states and tops on covered faces, a search twice as long from another seed found one lower by over 0.1 eV for 29 (18%), by 1.12 eV at most, and only a higher one for 25. It found one for 1 of the 2 that had none.", "In 14 random cases with no spin in the narrower cells, VASP's r²SCAN+rVV10 gave the saddles' heights over their two ends within 0.008 eV of this program's on average (1.0% of their mean size), and 0.04 eV at worst."], "search": "The learned potential PET-MAD relaxed 32 starts, and then 16 changes to the lowest. The starts brought the free molecule down onto the layer, so a lower form may lie behind a barrier. Another learned potential relaxed the lowest again, with more starts. DFT relaxed 5 of the proposed structures.", "reaction": "SiH4(g) → SiH4*", "its_energy_eV": {"covered": {"rev-vdW-DF2": -0.32, "r²SCAN+rVV10": -0.32, "optB88-vdW": -0.38, "RPBE": 0.22, "range": "0.60 eV, 194% of their mean size (0.06 eV without RPBE)", "signs": "differ, but only by RPBE's"}, "clean": {"rev-vdW-DF2": -0.81, "r²SCAN+rVV10": -0.91, "optB88-vdW": -0.65, "RPBE": -0.19}}, "rise_from_the_clean_face_eV": {"rev-vdW-DF2": 0.49, "r²SCAN+rVV10": 0.59, "optB88-vdW": 0.27, "RPBE": 0.41, "range": "0.32 eV, 73% of their mean size (0.32 eV without RPBE)", "signs": "agree"}, "in_rev-vdW-DF2": {"bonded": "no bond to the slab", "bonded_on_the_clean_face": "Si to 1 Si and 2 Ta; H to 1 Ta (×2)", "bonds_to_the_slab_Å": "none, and the nearest contact is 3.01 Å", "own_bonds_Å": {"Si1–H2": 1.5, "Si1–H3": 1.49, "Si1–H4": 1.49, "Si1–H5": 1.49}, "bader_charge_e": -0.04, "bader_charges_e": {"Si1": 2.6, "H2": -0.67, "H3": -0.66, "H4": -0.66, "H5": -0.66}, "work_function_eV": {"the_layer_alone": 4.92, "with_it": 4.89}, "wavenumbers_cm-1": "47 56 67 151 180 202 857 864 869 926 932 2127 2157 2167 2170", "structure_Å": "Si1 0.00 0.00 2.72; H2 -0.30 0.37 1.30; H3 0.44 -1.43 2.76; H4 -1.23 0.18 3.53; H5 1.08 0.89 3.23"}, "notes": ["SiH4* is bound differently on the clean face (Si to 1 Si and 2 Ta; H to 1 Ta (×2)), so the two faces' values are of unlike states."], "doubts": ["Some of these results are doubtful; see the notes after them."], "notes_on_the_results": {"doubts": ["In rev-vdW-DF2 2 of 4 starts of SiH4* on the clean face didn't stay as they were. The lowest of those became SiH3* + H*, 0.23 eV above the given state, which may be short-lived."]}, "run_times": ["a search for a fragment's layers with the learned potential PET-MAD (120 atoms): 3,167 s on 16 vCPUs (AMD EPYC).", "anneals by molecular dynamics, and relaxations with a learned potential, and not DFT (105 atoms): 94 s on one shared H100.", "relaxations with a learned potential, and not DFT, 2 runs (105 to 110 atoms): 2 to 8 s each on one shared H100.", "rev-vdW-DF2 relaxation of a slab in our DFT code, 9 runs (105 to 110 atoms): 73 to 606 s each on 16 vCPUs (AMD EPYC, Intel Xeon).", "rev-vdW-DF2 single point on a slab in our DFT code, with a search for lower electronic states, 4 runs (105 to 110 atoms): 32 to 478 s each on 16 vCPUs (AMD EPYC).", "a search for a fragment's poses with the learned potential PET-MAD (110 atoms): 285 s on 16 vCPUs (AMD EPYC).", "r²SCAN+rVV10 single point on a slab in our DFT code, with a search for lower electronic states, 2 runs (105 to 110 atoms): 397 to 628 s each on 16 vCPUs (Intel Xeon).", "optB88-vdW single point on a slab in our DFT code, with a search for lower electronic states, 2 runs (105 to 110 atoms): 74 to 125 s each on 16 vCPUs (AMD EPYC, Intel Xeon).", "RPBE single point on a slab in our DFT code, with a search for lower electronic states, 2 runs (105 to 110 atoms): 60 to 79 s each on 16 vCPUs (AMD EPYC, Intel Xeon).", "rev-vdW-DF2 force constants of an adsorbate by finite differences in our DFT code (110 atoms): 809 s on 16 vCPUs (Intel Xeon)."]}